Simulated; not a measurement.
{"formula": "RbBrCl", "space_group": "I4/mmm", "property": "electric field gradients and quadrupole couplings", "method": {"name": "r²SCAN+rVV10", "program": "dft", "known_error": "In our tests on 74 crystals, 83 quadrupole couplings of various elements lay typically 10% from the measured ones, and within 25% four times in five, though small ones can be far off."}, "notes": ["The gradients are for atoms at rest. Vzz is the tensor's principal value of largest size. A coupling is the size of eQVzz/h, for the isotope's tabulated quadrupole moment Q (Stone, IAEA, INDC(NDS)-0833, 2021).", "The remaining notes are on the crystal's structure and ground state.", "The gap of a halide in r²SCAN+rVV10 is typically 25 to 35% too narrow, by our tests."], "structure": {"cell": {"a": 4.467, "c": 21.244}, "sites": [["Rb", "4e", 0, 0, 0.1557], ["Br", "4e", 0, 0, 0.4426], ["Cl", "4e", 0, 0, 0.3097]], "relaxed_in": "r²SCAN+rVV10", "starting_structure": "a calculated one, made by putting other elements into a structure from the Materials Project or the Crystallography Open Database and relaxing it with the learned potential PET-OMat"}, "values": {"sites": {"Rb": {"Vzz_1e21_V_per_m2": 2.19, "asymmetry": 0.0, "isotope": "87Rb", "quadrupole_coupling_size_MHz": 7.06, "highest_NQR_line_MHz": 3.53}, "Br": {"Vzz_1e21_V_per_m2": 88.2, "asymmetry": 0.0, "isotope": "79Br", "quadrupole_coupling_size_MHz": 658, "highest_NQR_line_MHz": 329}, "Cl": {"Vzz_1e21_V_per_m2": 8.37, "asymmetry": 0.0, "Vzz_axis": "along c (towards a neighbouring Br)", "isotope": "35Cl", "quadrupole_coupling_size_MHz": 16.5, "highest_NQR_line_MHz": 8.26}}}, "ground_state": {"method": "r²SCAN+rVV10", "program": "dft", "energy_above_hull_meV_per_atom": 21, "magnetic_order": "none"}, "notes_on_the_results": {"notes": ["By Löwdin's projections, Cl's p orbital along the axis of Vzz holds 1.79 electrons, and the two across it 1.95 each on average. These counts move charge from anions to cations, so they compare only between sites with like neighbours, and to about 0.03 electron. In our tests an imbalance of under 0.2 electron followed the gradient poorly."]}, "run_times": {"this_property": ["r²SCAN+rVV10 single point with electric field gradients (6 atoms, 243 k-points): 9 s on 4 vCPUs (Intel Xeon).", "r²SCAN+rVV10 single point (6 atoms, 243 k-points): 19 s on 4 vCPUs (Intel Xeon).", "Together these used 1.9 vCPU-minutes."]}}